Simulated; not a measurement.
{"material": "amorphous Al₈₀Sc₂₀ oxynitride with 35% N", "family": "amorphous high-κ oxides", "design": {"base": "Al", "second": "Sc", "second_percent": 20, "third": null, "third_percent": 0, "fourth": null, "fourth_percent": 0, "nitrogen": 35}, "nominal_atomic_percent": {"Al": 35.14, "N": 19.63, "O": 36.45, "Sc": 8.79}, "method": "One cell of this glass, which learned potentials quenched from the melt and DFT then relaxed. One cell's values scatter about the glass's. Springs kept the hot anions from pairing. So fast a quench leaves more disorder than a real glass has, and the composition may really crystallise or unmix. VASP then calculated the cells in r²SCAN+rVV10 at one k-point, without spin. A cell counts as relaxed if no force is over 0.15 eV/Å. A learned potential proposes how the ions follow a strain or a field, and directions in which it slides are pinned. That can leave one cell's modulus a fifth too high. The moduli are Voigt's averages, an upper bound. Neighbours are counted within 1.32 times the cation's usual distance to its three nearest anions, and their means are over the cations. The mean bond length averages each kind of bond's median. The formation energy is from the elements' crystals and molecules, whose runs had their own cutoff and k-meshes, with no correction. The electrons' responses are plain r²SCAN's. The spectrum is of independent electrons on a finer mesh, with the empty bands raised by HSE06's shift. Tauc's line is fitted where α is 30,000 to 200,000 per cm, and no gap is given where it ends well below the cells' lowest transitions. The index is at 633 nm, from ε∞ in a finite field, with that spectrum's dispersion.", "check_against_measurements": {"summary": "Against measurements on dense films and bulk glasses of oxides and oxynitrides, this method's mean error, and its root-mean-square error in a change, were: density 1% low and 5% (45 cases); Young's modulus 18% low and 21% (29 cases); index 1% high and 3% (34 cases); dielectric constant κ 3% low and 37% (76 cases); Tauc gap 13% low and 23% (31 cases, and 1 with no value). Over amorphous materials of all sorts, they were 1% high and 2% for 50 bond lengths, and 1% high and 13% for 53 coordination numbers. No formation energy or thermal conductivity was compared.", "properties": {"density": {"bar": "met", "least_change_taken_as_resolved": "12%"}, "Young's modulus": {"bar": "missed, with an error in a change of 21% (23% among films), against a bar of 11% and 64% for predicting no change", "least_change_taken_as_resolved": "26%"}, "refractive index": {"bar": "missed, with an error in a change of 4.1% among films, against a bar of 3.5% and 19% for predicting no change", "least_change_taken_as_resolved": "7%"}, "dielectric constant κ": {"bar": "missed, with an error in a change of 37% (45% among films), against a bar of 15% and 90% for predicting no change", "least_change_taken_as_resolved": "57%"}, "Tauc gap": {"bar": "missed, with an error in a change of 23%, against a bar of 9% and 39% for predicting no change", "least_change_taken_as_resolved": "26%"}, "mean bond length": {"bar": "missed, with an error in a change of 2.7% among films, against a bar of 2% and 22% for predicting no change", "least_change_taken_as_resolved": "4%"}, "mean coordination number": {"bar": "missed, with an error in a change of 13% (15% among films), against a bar of 10% and 69% for predicting no change", "least_change_taken_as_resolved": "17%"}}}, "atoms_in_the_cell": {"Al": 34, "N": 19, "O": 36, "Sc": 9}, "density_g_per_cm3": 3.301, "youngs_modulus_gpa": 166.559, "mean_coordination": 4.535, "mean_bond_length_angstrom": 1.914, "formation_energy_ev_per_atom": -2.624, "bulk_modulus_gpa": 132.494, "shear_modulus_gpa": 64.534, "failures": [], "structure_from_the_learned_potential": {"cubic_cell_side_angstrom": 10.295, "positions_angstrom": {"Al": [[0.927, 6.335, 0.28], [5.434, 0.0, 9.306], [10.19, 8.104, 4.765], [3.24, 2.026, 5.953], [6.152, 5.33, 3.459], [9.09, 9.889, 6.877], [8.196, 3.266, 1.711], [5.942, 1.989, 7.274], [0.813, 1.693, 7.52], [0.124, 8.397, 2.22], [1.797, 9.429, 6.877], [0.65, 3.322, 2.91], [5.409, 4.742, 6.858], [3.156, 8.617, 0.759], [2.667, 7.056, 2.957], [3.302, 4.162, 4.147], [8.119, 3.926, 8.303], [5.371, 8.288, 3.201], [8.541, 2.338, 6.27], [9.821, 0.839, 1.872], [7.493, 8.887, 1.085], [8.337, 5.943, 0.649], [5.791, 9.524, 6.26], [4.075, 8.315, 8.604], [10.082, 7.181, 7.655], [7.426, 8.179, 8.689], [6.014, 1.432, 1.31], [9.728, 5.171, 5.605], [5.632, 3.291, 9.856], [9.235, 5.73, 3.084], [0.603, 0.638, 4.589], [0.286, 3.04, 10.126], [5.472, 6.484, 0.575], [8.05, 1.138, 9.584]], "N": [[6.007, 5.719, 5.405], [5.075, 1.758, 8.802], [0.908, 1.529, 2.997], [0.187, 8.603, 6.501], [7.736, 2.052, 7.893], [5.773, 8.842, 8.017], [7.688, 4.968, 2.366], [4.357, 2.284, 0.96], [7.138, 2.661, 0.394], [3.692, 9.776, 9.74], [9.846, 6.638, 1.564], [9.026, 6.656, 4.695], [6.701, 0.02, 0.286], [5.33, 8.336, 4.999], [7.133, 7.293, 0.1], [9.801, 9.614, 3.753], [9.94, 1.191, 6.15], [9.791, 1.326, 0.051], [8.624, 9.617, 8.64]], "O": [[1.346, 0.16, 8.301], [0.545, 5.75, 6.858], [6.344, 4.325, 8.301], [7.612, 9.525, 5.859], [1.18, 7.669, 3.599], [8.256, 7.059, 7.531], [2.529, 2.323, 7.605], [5.0, 4.02, 3.484], [3.724, 8.53, 2.471], [2.371, 3.725, 5.609], [4.955, 4.841, 0.213], [2.381, 6.348, 1.388], [2.124, 0.433, 5.671], [4.124, 7.34, 10.093], [1.432, 8.958, 1.077], [9.215, 9.376, 1.255], [5.904, 0.877, 2.993], [10.155, 4.422, 4.034], [2.331, 3.861, 2.673], [9.972, 3.685, 1.464], [5.087, 0.81, 6.138], [1.589, 4.888, 9.715], [7.386, 1.944, 5.047], [3.858, 5.507, 7.317], [8.447, 1.694, 2.612], [0.209, 3.138, 8.311], [1.928, 2.535, 0.38], [7.006, 8.799, 2.772], [8.81, 4.843, 9.641], [0.481, 7.464, 9.247], [5.432, 6.631, 2.409], [3.233, 6.001, 4.223], [4.971, 3.141, 6.263], [3.073, 8.252, 7.153], [8.665, 4.109, 6.513], [3.561, 2.081, 4.19]], "Sc": [[2.018, 4.497, 7.558], [7.751, 0.184, 3.87], [0.081, 9.636, 9.735], [4.109, 6.899, 5.782], [3.158, 1.447, 9.448], [2.937, 1.715, 2.313], [3.069, 4.297, 0.79], [5.568, 2.27, 4.34], [7.306, 7.255, 5.673]]}}, "structure_relaxed_by_dft": {"cubic_cell_side_angstrom": 10.287, "positions_angstrom": {"Al": [[0.907, 6.328, 0.309], [5.428, 10.274, 9.304], [10.187, 8.08, 4.777], [3.282, 1.94, 5.931], [6.141, 5.35, 3.446], [9.081, 9.872, 6.869], [8.193, 3.277, 1.702], [5.927, 1.989, 7.272], [0.835, 1.68, 7.504], [0.121, 8.434, 2.238], [1.796, 9.403, 6.871], [0.651, 3.316, 2.919], [5.395, 4.744, 6.845], [3.122, 8.543, 0.753], [2.671, 7.072, 2.963], [3.298, 4.139, 4.137], [8.071, 3.942, 8.304], [5.361, 8.31, 3.19], [8.535, 2.336, 6.278], [9.814, 0.903, 1.814], [7.505, 8.892, 1.087], [8.33, 5.948, 0.653], [5.766, 9.524, 6.251], [4.083, 8.302, 8.597], [10.086, 7.158, 7.665], [7.428, 8.179, 8.688], [6.008, 1.435, 1.301], [9.712, 5.162, 5.609], [5.615, 3.291, 9.857], [9.234, 5.72, 3.085], [0.597, 0.615, 4.577], [0.331, 3.138, 10.093], [5.481, 6.476, 0.581], [8.043, 1.157, 9.579]], "N": [[5.992, 5.726, 5.397], [5.074, 1.748, 8.813], [0.9, 1.515, 2.99], [0.184, 8.584, 6.512], [7.718, 2.069, 7.897], [5.774, 8.837, 8.004], [7.68, 4.979, 2.36], [4.336, 2.296, 0.965], [7.125, 2.67, 0.396], [3.69, 9.745, 9.752], [9.83, 6.666, 1.582], [9.013, 6.646, 4.693], [6.707, 0.027, 0.278], [5.313, 8.33, 4.991], [7.139, 7.298, 0.101], [9.779, 9.586, 3.779], [9.936, 1.18, 6.147], [9.797, 1.381, 0.005], [8.632, 9.612, 8.637]], "O": [[1.36, 0.151, 8.285], [0.555, 5.744, 6.842], [6.31, 4.342, 8.301], [7.592, 9.513, 5.862], [1.189, 7.682, 3.61], [8.26, 7.055, 7.533], [2.57, 2.277, 7.571], [4.994, 4.035, 3.471], [3.716, 8.547, 2.471], [2.356, 3.685, 5.59], [4.962, 4.831, 0.246], [2.391, 6.457, 1.353], [2.127, 0.395, 5.64], [4.157, 7.32, 10.062], [1.424, 9.021, 1.1], [9.213, 9.425, 1.264], [5.887, 0.868, 2.98], [10.141, 4.407, 4.045], [2.324, 3.861, 2.673], [9.969, 3.679, 1.479], [5.015, 0.806, 6.147], [1.496, 4.816, 9.825], [7.371, 1.907, 5.067], [3.834, 5.486, 7.298], [8.435, 1.704, 2.604], [0.298, 3.157, 8.262], [1.933, 2.499, 0.402], [7.007, 8.795, 2.771], [8.812, 4.839, 9.635], [0.502, 7.445, 9.252], [5.418, 6.648, 2.408], [3.225, 5.983, 4.209], [4.988, 3.144, 6.237], [3.078, 8.242, 7.15], [8.645, 4.112, 6.522], [3.572, 2.075, 4.161]], "Sc": [[2.01, 4.436, 7.49], [7.765, 0.179, 3.864], [0.094, 9.653, 9.735], [4.08, 6.894, 5.766], [3.147, 1.428, 9.442], [2.929, 1.638, 2.294], [3.084, 4.24, 0.815], [5.58, 2.288, 4.311], [7.299, 7.256, 5.676]]}}, "run_times": ["melt and quench on the learned potential PET-MAD-S 1.6 (with VASP's single points, to correct its pressure), 6 runs (98 to 100 atoms): 4,603 to 7,067 s each on 4 vCPUs (AMD EPYC, Intel Xeon).", "r²SCAN+rVV10 relaxation in VASP, 6 runs (98 to 100 atoms): 244 to 1,277 s each on 16 vCPUs (AMD EPYC).", "r²SCAN response to a field in VASP, 4 runs (98 to 100 atoms): 483 to 1,285 s each on 16 vCPUs (AMD EPYC, Intel Xeon).", "r²SCAN+rVV10 force constants in VASP, 4 runs (98 to 100 atoms): 429 to 625 s each on 16 vCPUs (AMD EPYC, Intel Xeon).", "r²SCAN+rVV10 elastic constants in VASP, 6 runs (98 to 100 atoms): 585 to 769 s each on 16 vCPUs (AMD EPYC, Intel Xeon).", "HSE06 levels in VASP, 4 runs (98 to 100 atoms): 104 to 190 s each on 16 vCPUs (AMD EPYC, Intel Xeon).", "r²SCAN optical spectrum in VASP, 4 runs (98 to 100 atoms): 395 to 563 s each on 16 vCPUs (AMD EPYC, Intel Xeon)."]}